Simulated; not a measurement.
{"formula": "PtAsP", "space_group": "P2_13", "property": "Raman spectrum", "method": {"name": "harmonic modes at Γ, from force constants, Born charges and Raman tensors by perturbation theory in r²SCAN, with Placzek's formula for a powder's areas at 532 nm and 300 K, off resonance", "program": "The DFT code, with our own scripts for the modes, their symmetries and their areas", "known_error": "In our tests on 40 insulators, half of 110 measured Raman lines were met within 1.4%, and nine in ten within 7%; the line of largest area was the one that is measured strongest in 8 of 10 crystals (whose spectra we took from memory), and no efficiency was set against a measured one."}, "notes": ["Strongest means of largest area. Widths aren't calculated, and a narrow line may stand taller.", "Only a few kinds of bond are examined in naming a mode's motion, so it may also stretch others.", "Polar modes are given at their transverse frequencies, with only the Raman area that is scattered within about 15 cm⁻¹ of those. Their longitudinal and oblique waves scatter at other frequencies, and are left out of the lines, the total and the shares.", "Stability away from Γ wasn't calculated.", "The values leave out spin–orbit coupling."], "caution": "Some of these results are doubtful; see the notes after them.", "structure": {"cell": {"a": 5.866}, "sites": [["Pt", "4a", 0.2591, 0.2591, 0.2591], ["As", "4a", 0.636, 0.636, 0.636], ["P", "4a", 0.8628, 0.8628, 0.8628]], "relaxed_in": "r²SCAN", "starting_structure": "a calculated one from the Materials Project"}, "values": {"lines_allowed_by_symmetry": 14, "strongest_line_cm-1": 232, "strongest_line_percent_of_area": 34, "strongest_line_efficiency_1e-9_per_cm_per_sr": 6900, "total_efficiency_1e-9_per_cm_per_sr": 20000, "lines": [{"frequency_cm-1": 118, "symmetry": "A", "area_percent_of_strongest": 27, "kinetic_energy_and_motion": "Pt 75%, As 19%"}, {"frequency_cm-1": 123, "symmetry": "T", "area_percent_of_strongest": "<1", "kinetic_energy_and_motion": "Pt 78%, As 17%"}, {"frequency_cm-1": 130, "symmetry": "E", "area_percent_of_strongest": 1, "kinetic_energy_and_motion": "Pt 81%, As 15%"}, {"frequency_cm-1": 160, "symmetry": "T", "area_percent_of_strongest": 1, "kinetic_energy_and_motion": "Pt 98%"}, {"frequency_cm-1": 201, "symmetry": "A", "area_percent_of_strongest": 53, "kinetic_energy_and_motion": "As 65%, Pt 25%"}, {"frequency_cm-1": 213, "symmetry": "T", "area_percent_of_strongest": "<1", "kinetic_energy_and_motion": "As 71%, Pt 19%"}, {"frequency_cm-1": 232, "symmetry": "E", "area_percent_of_strongest": 100, "kinetic_energy_and_motion": "As 84%"}, {"frequency_cm-1": 240, "symmetry": "T", "area_percent_of_strongest": "<1", "kinetic_energy_and_motion": "As 85%"}, {"frequency_cm-1": 251, "symmetry": "T", "area_percent_of_strongest": 3, "kinetic_energy_and_motion": "As 80%, Pt 19%"}, {"frequency_cm-1": 346, "symmetry": "E", "area_percent_of_strongest": 55, "kinetic_energy_and_motion": "P 94%; stretches Pt–P"}, {"frequency_cm-1": 355, "symmetry": "T", "area_percent_of_strongest": 2, "kinetic_energy_and_motion": "P 92%; stretches Pt–P"}, {"frequency_cm-1": 386, "symmetry": "T", "area_percent_of_strongest": "<1", "kinetic_energy_and_motion": "P 95%; stretches Pt–P"}, {"frequency_cm-1": 393, "symmetry": "A", "area_percent_of_strongest": 38, "kinetic_energy_and_motion": "P 84%, As 16%; stretches As–P"}, {"frequency_cm-1": 416, "symmetry": "T", "area_percent_of_strongest": 12, "kinetic_energy_and_motion": "P 84%, As 16%; stretches As–P"}], "optical_modes_by_where_symmetry_allows_them": {"Raman": "3A + 3E", "Raman and infrared": "8T"}, "mean_electronic_permittivity": 19.79}, "ground_state": {"method": "r²SCAN", "program": "dft", "energy_above_hull_meV_per_atom": 17, "magnetic_order": "none"}, "notes_on_the_results": {"notes": ["With a least direct gap of only 1.45 eV in r²SCAN, the Raman strengths are rough, and in our test a gap of 1.2 eV gave ZnO the wrong strongest line. They grow fast as a gap narrows, so any error in the gap shows in them, and a laser of 2.33 eV that is near the real gap, or above it, gives other strengths, by resonance.", "The remaining notes are on the crystal's structure and ground state.", "At its size, the gap in r²SCAN is typically 20 to 40% too narrow, by our tests, and can be under half the real one."]}, "run_times": {"this_property": ["r²SCAN DFPT Γ-point phonons, permittivity and Born charges with their ground state (12 atoms, 108 k-points, further k-points of its own for the field's response): 2.8 min on 4 vCPUs (Intel Xeon 6975P-C).", "r²SCAN DFPT Raman tensors and χ⁽²⁾ with their ground state (12 atoms, 4×4×4 k-mesh, 7×7×7 k-mesh for the density and further k-points of its own for the field's response): 5.1 min on 16 vCPUs (Intel Xeon).", "Together these used 93 vCPU-minutes."]}}